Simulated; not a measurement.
{"formula": "Pb2HgO2I2", "space_group": "C2/m", "property": "effective masses", "method": {"name": "r²SCAN+rVV10 without spin–orbit coupling or phonons, as the bare bands' conductivity masses, averaged over each edge's carriers at 300 K", "program": "The DFT code and BoltzTraP2 26.3.1", "known_error": "Without spin–orbit coupling, masses in compounds of Tl, Pb, Bi, Po or At can be far off, and in our tests on two lead chalcogenides were about four times the measured ones or more."}, "notes": ["The layers lie in the ab plane.", "A carrier's mass is the harmonic mean over directions.", "The distance to the next band is the least at one k-point, among the states within 0.1 eV of the edge.", "Spin–orbit coupling on its heavy atoms can change the masses markedly.", "Coordinates of k are in the reciprocal axes of the conventional cell.", "The remaining notes are on the crystal's structure and ground state.", "The gap in r²SCAN+rVV10 is typically 20 to 30% too narrow, by our tests.", "With spin–orbit coupling a gap in r²SCAN+rVV10 is usually too narrow, so it needn't be nearer the real one than the gap without."], "structure": {"cell": {"a": 12.11, "b": 4.097, "c": 8.621, "beta": 123.05}, "sites": [["Pb", "4i", 0.19, 0, 0.7847], ["Hg", "2a", 0, 0, 0], ["O", "4i", 0.1895, 0, 0.056], ["I", "4i", 0.4264, 0, 0.6574]], "relaxed_in": "r²SCAN+rVV10", "starting_structure": "a calculated one, made by putting other elements into a structure from the Materials Project or the Crystallography Open Database and relaxing it with the learned potential PET-OMat"}, "values": {"electron_mass_mₑ": 0.48, "electron_masses_by_direction_mₑ": {"along b": 0.43, "normal to the bc plane": 0.45, "along c": 0.6}, "electron_mass_within_layers_mₑ": 0.45, "electron_density_of_states_mass_mₑ": 0.75, "effective_density_of_conduction_states_at_300_K_per_cm3": 1.6e+19, "conduction_bottom_at": "near k = (0, 0.35, 0)", "distance_to_the_next_conduction_band_eV": 1.01, "hole_mass_mₑ": 0.88, "hole_masses_by_direction_mₑ": {"at 7° from c": 0.59, "along b": 0.79, "at 7° from the normal to the bc plane": 2.3}, "hole_mass_within_layers_mₑ": 1.0, "hole_density_of_states_mass_mₑ": 2.9, "effective_density_of_valence_states_at_300_K_per_cm3": 1.3e+20, "valence_top_at": "zone-boundary point k = (0, 0, 0.5)", "distance_to_the_next_valence_band_eV": 0.06}, "ground_state": {"method": "r²SCAN+rVV10", "program": "dft", "energy_above_hull_meV_per_atom": 0, "magnetic_order": "none"}, "run_times": {"this_property": ["r²SCAN+rVV10 single point with band energies, 2 runs (7 atoms, 60 k-points): 4 s (bands at 1 k-point) and 24 s (bands at 86 k-points) on 4 vCPUs.", "r²SCAN+rVV10 single point with band energies, 4 runs (7 atoms, 60 k-points): from 7 s (bands at 281 k-points) to 13 s (bands at 320 k-points) on 16 vCPUs, summing to 42 s.", "BoltzTraP2, band interpolation and Boltzmann transport (7 atoms, 5 bands, 588 irreducible k-points): 6 s on 4 vCPUs (Intel Xeon).", "Together these used 13 vCPU-minutes."]}}